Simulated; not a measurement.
{"formula": "Ba2Zn4InSn3", "space_group": "P-4m2", "property": "relaxed structure and formation energy", "method": {"name": "r²SCAN", "program": "dft", "known_error": "On alloys and other crystals with few anions or none in our tests, it missed measured formation enthalpies by 0.05 eV per atom and volumes by 1.5% on average. Its competing phases and elements may have used any of our builds. Put on one zero, their energies agreed within 0.13 meV per atom in nine of ten, but about one magnetic run in fifty ended in another state."}, "notes": ["A learned potential took the relaxation's first steps, and DFT finished it. No distortion of lower symmetry was looked for, except any that an order of spins or orbitals brings, so the crystal may be unstable against one.", "The values with spin–orbit coupling rest on a further run, with no atom moved. All the others leave it out.", "The hull is built from a list of measured and predicted phases of these elements, in the same method. Most of those were relaxed by a learned potential and then loosely by DFT, which in a few left the potential's cell as it was.", "The states at the Fermi level are averaged over about 0.1 eV.", "A label such as Zn1 counts that element's sites, in the structure's order.", "Our list of phases has no other structure of this formula, so none was compared.", "r²SCAN puts grey tin, the reference for Sn, about 0.1 eV per atom too far below white tin, the metal (against the real difference in Mehl et al., arXiv:2010.07168). So a metal's formation energy can be about 0.1 eV too high for each Sn atom, as our fit to measured intermetallics also finds, with a wide scatter. That changes its energy above the hull only where elemental Sn is a competing phase."], "structure": {"cell": {"a": 4.711, "c": 11.45}, "sites": [["Ba", "2g", 0, 0.5, 0.2412], ["Zn", "1a", 0, 0, 0], ["Zn", "1b", 0.5, 0.5, 0], ["Zn", "2g", 0, 0.5, 0.6366], ["In", "1c", 0.5, 0.5, 0.5], ["Sn", "1d", 0, 0, 0.5], ["Sn", "2g", 0, 0.5, 0.872]], "relaxed_in": "r²SCAN", "before_relaxation": {"source": "a calculated one from the Alexandria database", "space_group": "P-4m2", "cell": {"a": 4.784, "c": 11.431}, "sites": [["Ba", "2g", 0, 0.5, 0.2391], ["Zn", "1a", 0, 0, 0], ["Zn", "1b", 0.5, 0.5, 0], ["Zn", "2g", 0, 0.5, 0.6356], ["In", "1c", 0.5, 0.5, 0.5], ["Sn", "1d", 0, 0, 0.5], ["Sn", "2g", 0, 0.5, 0.8732]]}}, "values": {"formation_energy_eV_per_atom": -0.467, "energy_above_hull_meV_per_atom": 0, "cohesive_energy_eV_per_atom": 2.68, "band_gap_eV": 0.0, "states_at_fermi_level_per_eV_per_atom": 0.27, "unenhanced_sommerfeld_coefficient_mJ_per_K2_per_mol_of_atoms": 0.63, "density_g_per_cm3": 6.58, "volume_Å3_per_atom": 25.41, "magnetic_order": "none", "formation_energy_with_spin_orbit_eV_per_atom": -0.468, "band_gap_with_spin_orbit_eV": 0.0, "states_at_fermi_level_with_spin_orbit_per_eV_per_atom": 0.26, "dimensions_of_bonding": 3, "is_polar": false, "nearest_neighbours_Å": {"Zn–Sn": 2.69, "Zn–In": 2.83, "Ba–Sn": 3.57}, "neighbours": {"Ba": "6 Sn (4 at 3.57 and 2 at 3.79 Å), 8 Zn (4 at 3.61 and 4 at 3.63 Å) and 2 In at 3.79 Å [1 more Sn at 4.23 Å]", "Zn1 and Zn2": "4 Sn at 2.77 Å, 4 Zn at 3.33 Å and 4 Ba at 3.63 Å", "Zn3": "3 Sn (1 at 2.69 and 2 at 2.83 Å), 2 In at 2.83 Å and 4 Ba at 3.61 Å", "In": "4 Zn at 2.83 Å, 4 Sn at 3.33 Å and 4 Ba at 3.79 Å [distorted cuboctahedron]", "Sn1": "4 Zn at 2.83 Å, 4 In at 3.33 Å and 4 Ba at 3.79 Å [distorted cuboctahedron]", "Sn2": "5 Zn (1 at 2.69 and 4 at 2.77 Å) and 4 Ba at 3.57 Å [1 more Ba at 4.23 Å]"}, "lowest_mixture_of_other_formulas": [{"formula": "BaZn2Sn2", "space_group": "P4/nmm", "share_of_atoms": 0.559, "formation_energy_eV_per_atom": -0.467, "structure_is_from": "the Materials Project"}, {"formula": "BaZn13", "space_group": "Fm-3c", "share_of_atoms": 0.165, "formation_energy_eV_per_atom": -0.216, "structure_is_from": "the Materials Project"}, {"formula": "BaInSn", "space_group": "P6_3/mmc", "share_of_atoms": 0.159, "formation_energy_eV_per_atom": -0.702, "structure_is_from": "OQMD"}, {"formula": "BaZnIn2Sn", "space_group": "I4mm", "share_of_atoms": 0.118, "formation_energy_eV_per_atom": -0.483, "structure_is_by_analogy": true}], "energy_above_that_mixture_meV_per_atom": -2}, "notes_on_the_results": {"notes": ["The formation energy is relative to bcc Ba, hcp Zn, tetragonal In and grey Sn.", "The relaxed crystal is itself among the listed phases, one from Alexandria.", "No lower state came from starting with parallel spins."]}, "run_times": {"relaxation_and_ground_state": ["The learned potential PET-MAD, first guess at the structure, which DFT may not use (10 atoms): 16 s on 4 vCPUs (AMD EPYC).", "r²SCAN single point, 5 runs (10 atoms): from 11 s (128 k-points, light settings) to 22 s (384 k-points) on 4 vCPUs, summing to 82 s.", "r²SCAN relaxation (10 atoms, 144 k-points, 4 steps): 28 s on 4 vCPUs (AMD EPYC).", "r²SCAN relaxation (10 atoms, 384 k-points, 5 steps): 11 s on 16 vCPUs (AMD EPYC).", "r²SCAN single point with band energies (10 atoms, 196 k-points, bands at 101 k-points): 16 s on 16 vCPUs (AMD EPYC).", "r²SCAN single point with density of states (10 atoms, 72 k-points, 576-point k-mesh for the density of states): 31 s on 4 vCPUs (AMD EPYC).", "r²SCAN+SOC single point with density of states (10 atoms, 72 k-points, 576-point k-mesh for the density of states): 31 s on 16 vCPUs (Intel Xeon).", "Together these used 26 vCPU-minutes."]}}